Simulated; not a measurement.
{"formula": "Sc2Ga3", "space_group": "Cmcm", "property": "Bader charges", "method": {"name": "r²SCAN, with Bader's analysis of the density", "program": "our DFT code", "known_error": "In our tests on over 100 crystals, our DFT code's and VASP's mean charges of an element differed by 0.01 e in the median, and by about 0.3 e at most, in perchlorates, where our DFT code's match a calculation with all the electrons."}, "notes": ["Sites are numbered by element in the order of the structure's list, and are given only where an element's atoms differ by 0.05 e or more.", "A Bader charge is not an oxidation state: in a salt it's usually smaller, and in an alloy it also counts how the atoms share the space.", "Our own script averages the atoms' charges, and gives any maximum of the density on a bond between two like atoms of a non-metal or metalloid to those atoms.", "Electrons between the atoms, as in an electride, count as an atom's unless the density has a maximum there.", "The remaining notes are on the crystal's structure and ground state.", "r²SCAN can give a metal moments that are too large, or that the real one lacks, and can choose the wrong order."], "caution": "The crystal's structure or ground state is in some doubt; see the notes after the results.", "values": {"mean_charges_e": {"Sc": 1.4, "Ga": -0.93}, "charges_of_unlike_sites_e": {"Sc1": 1.45, "Sc2": 1.35, "Ga1": -0.83, "Ga2": -0.73, "Ga3": -1.24}, "mean_basin_volumes_Å3": {"Sc": 12.6, "Ga": 22.1}}, "structure": {"cell": {"a": 3.424, "b": 25.554, "c": 4.181}, "sites": [["Sc", "4c", 0, 0.0731, 0.25], ["Sc", "4c", 0, 0.7888, 0.25], ["Ga", "4c", 0, 0.3797, 0.25], ["Ga", "4c", 0, 0.4756, 0.25], ["Ga", "4c", 0, 0.6758, 0.25]], "relaxed_in": "r²SCAN", "starting_structure": "a calculated one from the Alexandria database"}, "ground_state": {"method": "r²SCAN", "program": "our DFT code", "energy_above_hull_meV_per_atom": 29, "magnetic_order": "ferromagnetic"}, "notes_on_the_results": {"notes": ["The remaining notes are on the crystal's structure and ground state.", "Another structure of this formula, one from OQMD in space group Fdd2, lies 11 meV per atom below the crystal."]}, "run_times": {"this_property": ["Our DFT code, r²SCAN single point with Bader charges (10 atoms, 720 k-points, spin-polarised): 39 s on 16 vCPUs (AMD EPYC)."]}}